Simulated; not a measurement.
{"formula": "Zr(O2)(SO4)", "space_group": "Pnma", "property": "lattice thermal conductivity", "of": {"temperature_K": 300}, "method": {"name": "harmonic phonons by finite displacements in r²SCAN", "program": "Our DFT code for the forces and phonopy 4.13 for the interpolation, with our own scripts for the force constants and sums", "known_error": "In our tests of r²SCAN, 11 of 136 crystals with a measured structure had an imaginary mode, and in 7 crystals whose lowest mode was at 20i to 73i cm⁻¹, VASP's lay within 9 cm⁻¹ of it."}, "notes": ["The remaining notes are on the crystal's structure and ground state.", "The gap in r²SCAN is typically 20 to 30% too narrow, by our tests."], "caution": "Some of these results are doubtful; see the notes after them.", "structure": {"cell": {"a": 11.405, "b": 5.681, "c": 6.858}, "sites": [["Zr", "4c", 0.0705, 0.25, 0.1661], ["S", "4c", 0.3557, 0.25, 0.9544], ["O", "4c", 0.2525, 0.25, 0.0811], ["O", "4c", 0.4622, 0.25, 0.0749], ["O", "8d", 0.053, 0.0005, 0.9356], ["O", "8d", 0.1469, 0.5387, 0.331]], "relaxed_in": "r²SCAN", "starting_structure": "a calculated one from the Alexandria database"}, "values": {"conductivity_W_per_m_K": null}, "ground_state": {"method": "r²SCAN", "program": "our DFT code", "energy_above_hull_meV_per_atom": 91, "magnetic_order": "none"}, "notes_on_the_results": {"notes": ["No conductivity was calculated, since the Boltzmann equation needs every phonon to be real.", "There are imaginary modes at 4 of the 8 wavevectors that were calculated. The lowest calculated mode is 112i cm⁻¹ at Γ. It has 100% of its kinetic energy on O. O moves furthest. So the crystal would distort at 0 K, unless zero-point motion prevents it. Heat can make such a structure stable, which harmonic phonons can't show."]}, "run_times": {"this_property": ["Our DFT code, r²SCAN single point (32 atoms, 32 k-points): 42 s on 4 vCPUs (Intel Xeon).", "Our DFT code, r²SCAN single point, 118 runs: from 8 s (32 atoms, 32 k-points) to 55 s (64 atoms, 16 k-points) on 16 vCPUs, summing to 56 min.", "Our DFT code, r²SCAN DFPT permittivity and Born charges with their ground state (32 atoms, 36 k-points, further k-points of its own for the field's response): 64 s on 16 vCPUs (Intel Xeon).", "phonopy, phonon spectrum and thermal properties from given force constants (32 atoms): 8 s on 4 vCPUs (AMD EPYC).", "phonopy, phonon density of states from given force constants (32 atoms): 3 s on 4 vCPUs (AMD EPYC).", "Together these used 15 vCPU-hours."]}}